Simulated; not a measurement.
{"formula": "C12H17KO", "space_group": "P2_1", "property": "relaxed structure and formation energy", "method": {"name": "r²SCAN+rVV10", "program": "dft", "known_error": "On molecular and organic crystals with hydrogen in our tests, none with a Hubbard U, it put 14 formation energies 0.1 eV per atom below their measured enthalpies, and made volumes 5% too small, on average. Its competing phases and elements may have used any of our builds. Put on one zero, their energies agreed within 0.13 meV per atom in nine of ten, but about one magnetic run in fifty ended in another state."}, "notes": ["The hull is built from a list of measured and predicted phases of these elements, in the same method. Most of those were relaxed by a learned potential and then loosely by DFT, which in a few left the potential's cell as it was.", "The formation energy leaves out zero-point energy, which matters with so much hydrogen.", "An organic compound can lie far above the hull and still keep, since its bonds change only over high barriers.", "The groups are judged by their atoms' distances, and leave out bonds to metals.", "A label such as H1 counts that element's sites, in the structure's order.", "The formation energy is relative to bcc K, H₂ molecules, graphite and O₂ molecules.", "Our list of phases has no other structure of this formula, so none was compared.", "The gap in r²SCAN+rVV10 is typically 20 to 30% too narrow, by our tests."], "caution": "Some of these results are doubtful; see the notes after them.", "values": {"formation_energy_eV_per_atom": -0.231, "energy_above_hull_meV_per_atom": 79, "cohesive_energy_eV_per_atom": 4.62, "band_gap_eV": 3.15, "gap_is_direct": false, "least_direct_gap_eV": 3.16, "density_g_per_cm3": 1.24, "volume_Å3_per_atom": 9.31, "magnetic_order": "none", "covalent_groups_of_non_metals_per_formula_unit": {"C12H17O": 1}, "dimensions_of_bonding": 1, "is_polar": true, "nearest_neighbours_Å": {"H–C": 1.08, "C–O": 1.3, "C–C": 1.39, "K–O": 2.52}, "neighbours": {"K": "2 O at 2.52 and 2.59 Å (94° apart) and 2 C at 3.02 and 3.03 Å [KO₂C₂, with angles of 27 to 142°; 3 more C at 3.14 to 3.17 Å]", "H1, H2, H3, H4, H5, H6, H7, H8, H9, H10, H11, H12, H13, H14, H15, H16 and H17": "1 C at 1.08 to 1.10 Å", "C1, C3, C8 and C10": "3 H at 1.09 to 1.10 Å and 1 C at 1.52 to 1.53 Å", "C2 and C6": "1 H at 1.10 Å and 3 C at 1.51 to 1.53 Å", "C4": "1 O at 1.30 Å and 2 C at 1.43 and 1.44 Å", "C5 and C7": "3 C at 1.39 to 1.52 Å", "C9": "1 H at 1.09 Å and 2 C at 1.39 Å (C–C–C 122°)", "C11 and C12": "1 H at 1.08 to 1.09 Å, 2 C at 1.39 to 1.40 Å (C–C–C 119 to 122°) and 1 K at 3.02 to 3.03 Å", "O": "1 C at 1.30 Å and 2 K at 2.52 and 2.59 Å"}, "lowest_mixture_of_other_formulas": [{"formula": "CH4", "space_group": "I-43m", "share_of_atoms": 0.645, "formation_energy_eV_per_atom": -0.258, "structure_is_from": "the Materials Project"}, {"formula": "C", "share_of_atoms": 0.258}, {"formula": "KOH", "space_group": "P2_1/c", "share_of_atoms": 0.097, "formation_energy_eV_per_atom": -1.481, "structure_is_from": "the Materials Project"}], "energy_above_that_mixture_meV_per_atom": 79}, "structure": {"cell": {"a": 9.259, "b": 6.406, "c": 9.865, "beta": 99.4}, "sites": [["K", "2a", 0.1676, 0.0271, 0.4856], ["H", "2a", 0.0272, 0.216, 0.7591], ["H", "2a", 0.0466, 0.0365, 0.8983], ["H", "2a", 0.037, 0.3549, 0.3215], ["H", "2a", 0.1066, 0.7046, 0.1316], ["H", "2a", 0.1182, 0.2217, 0.1096], ["H", "2a", 0.1551, 0.56, 0.7846], ["H", "2a", 0.2592, 0.1765, 0.2514], ["H", "2a", 0.2739, 0.3845, 0.1392], ["H", "2a", 0.2944, 0.8919, 0.8601], ["H", "2a", 0.3104, 0.6996, 0.9902], ["H", "2a", 0.298, 0.2378, 0.7521], ["H", "2a", 0.3127, 0.3072, 0.927], ["H", "2a", 0.357, 0.6836, 0.2618], ["H", "2a", 0.4565, 0.7431, 0.9001], ["H", "2a", 0.4585, 0.3625, 0.8365], ["H", "2a", 0.4838, 0.8111, 0.6896], ["H", "2a", 0.525, 0.8527, 0.4505], ["C", "2a", 0.032, 0.6108, 0.1822], ["C", "2a", 0.1171, 0.4455, 0.2754], ["C", "2a", 0.1961, 0.2977, 0.1897], ["C", "2a", 0.1968, 0.5128, 0.5315], ["C", "2a", 0.2204, 0.5441, 0.3929], ["C", "2a", 0.2734, 0.5709, 0.785], ["C", "2a", 0.2946, 0.6152, 0.6392], ["C", "2a", 0.3371, 0.7363, 0.8889], ["C", "2a", 0.3387, 0.664, 0.3673], ["C", "2a", 0.3393, 0.3564, 0.8279], ["C", "2a", 0.4099, 0.7348, 0.6079], ["C", "2a", 0.4343, 0.7593, 0.4727], ["O", "2a", 0.0925, 0.394, 0.5602]], "relaxed_in": "r²SCAN+rVV10", "before_relaxation": {"source": "a measured one from the Crystallography Open Database", "space_group": "P2_1", "cell": {"a": 9.698, "b": 6.53, "c": 10.034, "beta": 101.37}, "sites": [["K", "2a", 0.1444, 0, 0.4842], ["H", "2a", 0.0142, 0.1862, 0.7811], ["H", "2a", 0.0191, 0.0292, 0.9044], ["H", "2a", 0.0543, 0.3611, 0.3062], ["H", "2a", 0.1088, 0.6872, 0.1335], ["H", "2a", 0.1373, 0.2263, 0.1191], ["H", "2a", 0.1762, 0.532, 0.7727], ["H", "2a", 0.2534, 0.1922, 0.2545], ["H", "2a", 0.2728, 0.3714, 0.151], ["H", "2a", 0.2746, 0.8628, 0.8378], ["H", "2a", 0.2887, 0.7057, 0.9622], ["H", "2a", 0.329, 0.2531, 0.7607], ["H", "2a", 0.3345, 0.3227, 0.9146], ["H", "2a", 0.3423, 0.6965, 0.2754], ["H", "2a", 0.422, 0.7536, 0.8954], ["H", "2a", 0.4587, 0.3859, 0.8388], ["H", "2a", 0.4597, 0.8029, 0.6781], ["H", "2a", 0.4928, 0.8574, 0.4562], ["C", "2a", 0.0427, 0.6007, 0.1703], ["C", "2a", 0.1246, 0.4435, 0.2683], ["C", "2a", 0.2043, 0.2948, 0.1912], ["C", "2a", 0.2044, 0.5013, 0.5232], ["C", "2a", 0.2227, 0.5429, 0.3876], ["C", "2a", 0.2784, 0.5594, 0.7768], ["C", "2a", 0.2955, 0.606, 0.6328], ["C", "2a", 0.3197, 0.7363, 0.8771], ["C", "2a", 0.33, 0.6731, 0.3658], ["C", "2a", 0.3572, 0.3626, 0.8273], ["C", "2a", 0.3999, 0.7355, 0.6048], ["C", "2a", 0.4198, 0.7699, 0.4728], ["O", "2a", 0.1082, 0.3743, 0.5474]]}}, "measured": ["Measured at 168 K: a = 9.698 Å, b = 6.530 Å, c = 10.034 Å and β = 101.37° (Inorganic Chemistry, 2003; COD 4314052). The relaxed volume is 7.3% smaller. In the measured cell, the relaxed fractional coordinates put every atom but H within 0.27 Å of its measured place, and every H within 0.35 Å. A measured place of H is often rough, above all where it was found with X-rays, which hardly see H and put it too near the atom that it is bonded to."], "notes_on_the_results": {"notes": ["DFT reaches this structure both by itself and after a learned potential has taken the relaxation's first steps. No distortion of lower symmetry was looked for, except any that an order of spins or orbitals brings, so the crystal may be unstable against one.", "In a separate calculation of its elastic constants at 0 K, a strain lowered the structure's energy, so it came out mechanically unstable. These values are for it undistorted.", "Its volume ends 7% smaller than in the measured structure from which it began. The calculation leaves out thermal and zero-point expansion.", "The strongest bonds, judged by their lengths, form chains, and the shortest contact between those is H–H at 2.24 Å. Between atoms other than H it is C–C at 3.44 Å.", "No moments survive from a start with parallel spins.", "The band gap is indirect, from the zone-boundary point k = (0.5, 0, −0.5) to the zone-boundary point k = (0, 0, 0.5). The least direct gap lies at a point near k = (0.37, 0, 0.38). Here k is in the reciprocal axes of the conventional cell."]}, "run_times": {"relaxation_and_ground_state": ["The learned potential PET-MAD, first guess at the structure, which DFT may not use (62 atoms): 36 s on 4 vCPUs (AMD EPYC).", "r²SCAN+rVV10 single point, 2 runs (62 atoms, 18 k-points, spin-polarised): 19 to 23 s each on 16 vCPUs (AMD EPYC).", "r²SCAN+rVV10 relaxation, 4 runs (62 atoms): from 25 s (12 k-points, 10 steps) to 53 s (18 k-points, 14 steps) on 16 vCPUs (AMD EPYC), summing to 2.2 min.", "r²SCAN+rVV10 single point with band energies, 3 runs (62 atoms, 18 k-points): from 12 s (bands at 10 k-points) to 31 s (bands at 62 k-points) on 16 vCPUs (AMD EPYC), summing to 62 s.", "Together these used 66 vCPU-minutes."]}}